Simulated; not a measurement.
{"formula": "CuZrI6", "space_group": "C2", "property": "band gap", "method": {"name": "HSE06, without phonons or spin–orbit coupling", "program": "dft", "known_error": "In our tests on 44 magnetic insulators of 3d metals, HSE06 missed the measured gap, mostly an edge of absorption, by 0.7 eV on average, and was usually too wide."}, "notes": ["Whether the gap is direct is judged in the zone of the magnetic cell, which is twice as large as the crystal's primitive cell and folds its bands.", "Spin–orbit coupling, which is left out, may narrow this gap.", "In our tests on 207 iodides, it took 0.2 eV off the gap in the median, and up to 0.5.", "HSE06 with spin–orbit coupling isn't set up here for magnets.", "The remaining notes are on the crystal's structure and ground state.", "r²SCAN binds monovalent Cu in halides too weakly against divalent Cu and the metal, by 0.3 to 0.5 eV for each Cu atom in our tests against measurement. So it makes the real CuCl, CuBr and CuI unstable, and halides with less Cu too stable.", "The ground state's band edges weren't searched for again with spin–orbit coupling, so its gap with that may be too wide. The ground state's two gaps alone don't show whether spin–orbit coupling has inverted the bands.", "r²SCAN+rVV10 can choose the wrong magnetic order, or give one to a crystal that really has none."], "structure": {"cell": {"a": 7.156, "b": 12.704, "c": 6.88, "beta": 100.87}, "sites": [["Cu", "2a", 0, 0, 0], ["Zr", "2b", 0, 0.1048, 0.5], ["I", "4c", 0.198, 0.9315, 0.7516], ["I", "4c", 0.2231, 0.25, 0.7316], ["I", "4c", 0.2209, 0.5809, 0.7484]], "relaxed_in": "r²SCAN+rVV10", "starting_structure": "a calculated one, made by putting other elements into a structure from the Materials Project or the Crystallography Open Database and relaxing it with the learned potential PET-OMat"}, "values": {"band_gap_eV": 1.02, "gap_type": "indirect", "least_direct_gap_eV": 1.05, "band_gap_with_spin_orbit_eV": null, "sizes_of_the_largest_moments_within_atomic_spheres_μB": {"Cu": 0.4}}, "ground_state": {"method": "r²SCAN+rVV10", "program": "dft", "energy_above_hull_meV_per_atom": 35, "band_gap_eV": 0.37, "band_gap_with_spin_orbit_eV": 0.2, "magnetic_order": "antiferromagnetic"}, "run_times": {"this_property": ["HSE06 single point with band energies (16 atoms, 12 k-points, bands at 10 k-points, spin-polarised): 58 s on 32 vCPUs (AMD EPYC)."]}}